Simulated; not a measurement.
{"formula": "Co14IrPt", "space_group": "P4/mmm", "property": "electric field gradients and quadrupole couplings", "method": {"name": "r²SCAN", "program": "dft", "known_error": "These runs use the DFT code's usual PAW data, as the ground state did."}, "notes": ["The gradients are for atoms at rest. Vzz is the tensor's principal value of largest size. A coupling is the size of eQVzz/h, for the isotope's tabulated quadrupole moment Q (Stone, IAEA, INDC(NDS)-0833, 2021). A site's number counts its element's sites in the structure's order.", "Spin–orbit coupling is left out, which can move the gradients at and beside Ir and Pt. In our tests it moved some heavy elements' by next to nothing, and Bi's in Bi₂Se₃ by over half.", "We haven't compared a gradient at Pt with measurement, so the known error doesn't cover it.", "The gradients are those of the magnetic state, whose order, uneven filling of the orbitals or slight distortion can give a site a gradient or an asymmetry that the structure's symmetry forbids. Where it makes a site's atoms differ, the largest is given. An NQR line leaves out the hyperfine field of that order, which would split it.", "The remaining notes are on the crystal's structure and ground state.", "r²SCAN puts the magnetic metals Cr, Fe and Co too low in energy beside many of their compounds, so one that has been made can seem unstable, most of all where that element is among its competing phases.", "The magnetic orders were compared without spin–orbit coupling, which is strong on Ir, and can change which is lowest.", "r²SCAN can give a metal moments that are too large, or that the real one lacks, and can choose the wrong order."], "caution": "Some of these results are doubtful; see the notes after them.", "structure": {"cell": {"a": 5.072, "c": 7.14}, "sites": [["Co", "1a", 0, 0, 0], ["Co", "1c", 0.5, 0.5, 0], ["Co", "2e", 0, 0.5, 0.5], ["Co", "2f", 0, 0.5, 0], ["Co", "8r", 0.2492, 0.2492, 0.2393], ["Ir", "1b", 0, 0, 0.5], ["Pt", "1d", 0.5, 0.5, 0.5]], "relaxed_in": "r²SCAN", "starting_structure": "a calculated one from the Alexandria database"}, "values": {"sites": {"Co1": {"Vzz_1e21_V_per_m2": -0.26, "asymmetry": 0.0, "isotope": "59Co", "quadrupole_coupling_size_MHz": 2.66, "highest_NQR_line_MHz": 0.57}, "Co2": {"Vzz_1e21_V_per_m2": -0.58, "asymmetry": 0.0, "isotope": "59Co", "quadrupole_coupling_size_MHz": 5.9, "highest_NQR_line_MHz": 1.26}, "Co3": {"Vzz_1e21_V_per_m2": -0.92, "asymmetry": 0.88, "isotope": "59Co", "quadrupole_coupling_size_MHz": 9.36, "highest_NQR_line_MHz": 1.84}, "Co4": {"Vzz_1e21_V_per_m2": -0.11, "asymmetry": 0.52, "isotope": "59Co", "quadrupole_coupling_size_MHz": 1.12, "highest_NQR_line_MHz": 0.234}, "Co5": {"Vzz_1e21_V_per_m2": -0.68, "asymmetry": 0.86, "isotope": "59Co", "quadrupole_coupling_size_MHz": 6.86, "highest_NQR_line_MHz": 1.35}, "Ir": {"Vzz_1e21_V_per_m2": -0.78, "asymmetry": 0.0, "Vzz_axis": "along c", "isotope": "191Ir", "quadrupole_coupling_size_MHz": 15.3, "highest_NQR_line_MHz": 7.65}, "Pt": {"Vzz_1e21_V_per_m2": -1.07, "asymmetry": 0.0}}}, "ground_state": {"method": "r²SCAN", "program": "dft", "energy_above_hull_meV_per_atom": 25, "magnetic_order": "ferromagnetic"}, "notes_on_the_results": {"notes": ["At Ir, a coarser mesh of k-points changes the gradient by 10%.", "By Löwdin's projections in the DFT code, Ir's d orbitals hold 8.18 electrons, and dxy + dx²−y² − (dxz + dyz)/2 − dz² is 0.00, with z along the axis of Vzz. These counts move charge from anions to cations, so they compare only between sites with like neighbours, and to about 0.03 electron. A positive imbalance makes Vzz more positive, but uneven p orbitals, which aren't counted, often outweigh it.", "The gradient at Pt is what is left of large parts that cancel.", "The gradient at Ir is less sure than the known error says.", "At Co1, Co2, Co3, Co4, Co5 and Pt, a coarser mesh of k-points may change the gradient by up to a quarter, or by 0.04 × 10²¹ V/m² where it is small.", "Where the asymmetry is near 1, Vzz's sign and axis say little."]}, "run_times": {"this_property": ["r²SCAN single point with electric field gradients (16 atoms, 972 k-points, spin-polarised): 1.8 min on 16 vCPUs (Intel Xeon).", "r²SCAN single point with electric field gradients on a coarser k-mesh as a check (16 atoms, 490 k-points, spin-polarised): 2.2 min on 4 vCPUs (Intel Xeon).", "r²SCAN single point (16 atoms, 1,210 k-points, spin-polarised): 82 s on 16 vCPUs (AMD EPYC).", "Together these used 60 vCPU-minutes."]}}